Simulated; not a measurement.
{"formula": "Fr3O4At", "space_group": "Imm2", "property": "refractive index and optical absorption", "method": {"name": "r²SCAN+rVV10 by independent particles, moved to HSE06's gap, without excitons, local fields, phonons or spin–orbit coupling", "program": "dft", "known_error": "In our tests on 54 crystals with direct gaps over 1.2 eV, it missed the refractive index measured below the gap by 3% on average, while Abbe numbers were about a quarter too high, and absorption near the edge was often only half the measured."}, "notes": ["If p, d or f levels of At form a band edge, spin–orbit coupling mixes them, which can brighten a weak or forbidden transition, though not one that parity forbids, and can shrink the spread between polarisations.", "The onsets share the error of HSE06's gap. We have no test against measurement on compounds of Po or At, and in our tests on 56 of Tl, Pb or Bi, HSE06 without spin–orbit coupling missed the measured gap by 0.5 eV on average, and was usually too wide.", "Coordinates of k are in the reciprocal axes of the conventional cell.", "The remaining notes are on the crystal's structure and ground state.", "Nearly all the compounds of At and Fr from which the hull is built are copies of like elements' compounds, so a missing competing phase is likelier than usual.", "Spin–orbit coupling, left out unless a result names it, is strong in At. In our r²SCAN tests it raised four astatides' formation energies by 0.2 eV per At atom, lowered KAtF₄'s by as much, and narrowed the astatides' gaps by up to 0.9 eV.", "The gap in r²SCAN+rVV10 is typically 20 to 30% too narrow, by our tests.", "With spin–orbit coupling a gap in r²SCAN+rVV10 is usually too narrow, so it needn't be nearer the real one than the gap without."], "caution": "Some of these results are doubtful; see the notes after them.", "structure": {"cell": {"a": 6.562, "b": 10.125, "c": 6.416}, "sites": [["Fr", "2a", 0, 0, 0], ["Fr", "4d", 0, 0.2488, 0.4747], ["O", "4c", 0.2716, 0, 0.6675], ["O", "4d", 0, 0.297, 0.9499], ["At", "2b", 0, 0.5, 0.9744]], "relaxed_in": "r²SCAN+rVV10", "starting_structure": "a guess, made by putting other elements into another crystal's structure, with its cell estimated from like compounds, by learned potentials and a fit to DFT's volumes"}, "values": {"refractive_index_at_long_wavelengths": 1.91, "electronic_permittivity": 3.64, "refractive_index_at_589_nm": 1.97, "refractive_index_at_589_nm_by_polarisation": {"along a": 1.94, "along b": 2.06, "along c": 1.9}, "birefringence_at_long_wavelengths": 0.137, "birefringence_at_589_nm": 0.163, "abbe_number": 19, "onset_of_direct_absorption_at_1_per_μm_eV": 3.17, "onset_above_band_gap_eV": 0.16, "onset_of_direct_absorption_at_10_per_μm_eV": 4.06, "direct_absorption_at_589_nm_per_μm": 0, "efficiency_of_an_ideal_solar_cell_0.5_μm_thick_by_direct_absorption_percent": 3.0}, "ground_state": {"method": "r²SCAN+rVV10", "program": "dft", "energy_above_hull_meV_per_atom": 17, "magnetic_order": "none"}, "notes_on_the_results": {"notes": ["Every transition is moved up by 0.78 eV, which makes the least direct gap 3.06 eV, as in HSE06. The band gap in HSE06 is 3.01 eV, and without phonons nothing is absorbed between the two.", "The transition across r²SCAN+rVV10's least direct gap, at the zone-boundary point k = (0.5, 0.5, 0), is weak: its Kane energy 2|p|²/m is 0.17 eV, as a mean over polarisations (0.39 along a, 0.12 along b and 0.00 along c). The first transition at that point whose mean Kane energy is 1 eV or more lies 2.46 eV higher.", "Some polarisation reaches 1 per μm at 3.09 eV, and at 3.26 eV all of them do, a spread of 0.16 eV. By axis, it is first reached at 3.09 eV along a, 3.26 eV along b and 3.25 eV along c.", "Up to 10 eV, the mean ε₂, smoothed by 0.1 eV, has peaks of 0.55 at 3.5 eV, 1.5 at 4.5 eV, 3.2 at 6.0 eV and 4.5 at 8.2 eV.", "Sunlight (AM1.5G) offers 1.8 mA/cm² above the band gap of 3.01 eV, of which a film 500 nm thick on a mirror, with no reflection at its front, absorbs 1.2. With only the radiative loss of a perfect absorber with that gap, a film's efficiency would be 3.0%.", "Spin–orbit coupling, which is left out, narrows the least direct gap by 0.16 eV, and may move the onsets by as much."]}, "run_times": {"this_property": ["HSE06 single point with band energies (8 atoms, 48 k-points, bands at 5 k-points): 53 s on 16 vCPUs (Intel Xeon).", "r²SCAN+rVV10 single point with independent-particle optics, 2 runs (8 atoms, 72 k-points): 71 s (1 k-point for the optics, 15 empty bands) and 5.4 min (39 empty bands, k·p interpolation between the k-points) on 4 vCPUs (Intel Xeon).", "Together these used 40 vCPU-minutes."]}}